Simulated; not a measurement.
{"formula": "CaLaCuSeS2", "space_group": "Cmcm", "property": "relaxed structure and formation energy", "method": {"name": "r²SCAN", "program": "dft", "known_error": "On compounds other than oxides and halides in our tests, it missed measured formation enthalpies by 0.06 eV per atom and volumes by 1.6% on average. Its competing phases and elements may have used one too. Put on one zero, their energies agreed within 0.13 meV per atom in nine of ten, but about one magnetic run in fifty ended in another state."}, "notes": ["A learned potential took the relaxation's first steps, and DFT finished it. No distortion of lower symmetry was looked for, except any that an order of spins or orbitals brings, so the crystal may be unstable against one.", "The hull is built from a list of measured and predicted phases of these elements, in the same method. Most of those were relaxed by a learned potential and then loosely by DFT, which in a few left the potential's cell as it was.", "In our tests the cohesive energies of 22 transition metals missed by 0.4 eV per atom on average, and a compound carries its elements' errors in proportion.", "Our list of phases has no other structure of this formula, so none was compared.", "r²SCAN puts Cu's and Ag's filled d levels too high, so such a compound's gap is typically 0.6 to 1.1 eV too narrow, and can close."], "structure": {"cell": {"a": 3.995, "b": 12.838, "c": 11.2}, "sites": [["Ca", "4c", 0, 0.2326, 0.25], ["La", "4a", 0, 0, 0], ["Cu", "4c", 0, 0.5244, 0.25], ["Se", "4c", 0, 0.9072, 0.25], ["S", "8f", 0, 0.3611, 0.5911]], "relaxed_in": "r²SCAN", "before_relaxation": {"source": "a calculated one from the Open Quantum Materials Database", "space_group": "Cmcm", "cell": {"a": 3.965, "b": 13.074, "c": 10.934}, "sites": [["Ca", "4c", 0, 0.2328, 0.25], ["La", "4a", 0, 0, 0], ["Cu", "4c", 0, 0.525, 0.25], ["Se", "4c", 0, 0.9059, 0.25], ["S", "8f", 0, 0.36, 0.5881]]}}, "values": {"formation_energy_eV_per_atom": -1.846, "energy_above_hull_meV_per_atom": 69, "cohesive_energy_eV_per_atom": 4.9, "band_gap_eV": 1.58, "gap_is_direct": true, "least_direct_gap_eV": 1.58, "density_g_per_cm3": 4.46, "volume_Å3_per_atom": 23.94, "magnetic_order": "none", "dimensions_of_bonding": 3, "is_polar": false, "nearest_neighbours_Å": {"Cu–S": 2.31, "Cu–Se": 2.5, "La–S": 2.87, "Ca–S": 2.93}, "neighbours": {"Ca": "4 S at 2.93 Å and 2 Se at 3.00 Å [CaS₄Se₂ trigonal prism]", "La": "4 S at 2.87 Å, 2 Se at 3.04 Å and 4 Cu at 3.45 Å [LaS₄Se₂ octahedron, angles 85 to 95°]", "Cu": "2 S at 2.31 Å, 2 Se at 2.50 Å, 2 Ca at 3.34 Å and 4 La at 3.45 Å [CuS₂Se₂ tetrahedron, angles 101 to 113°]", "Se": "2 Cu at 2.50 Å (106° apart), 2 Ca at 3.00 Å and 2 La at 3.04 Å", "S": "1 Cu at 2.31 Å, 2 La at 2.87 Å and 2 Ca at 2.93 Å"}, "shortest_distances_of_other_pairs_Å": {"Ca–Ca": 4.0, "La–La": 4.0, "Cu–Cu": 4.0}, "lowest_mixture_of_other_formulas": [{"formula": "LaCuSeS", "space_group": "P2_1/c", "share_of_atoms": 0.667, "formation_energy_eV_per_atom": -1.643, "structure_is_by_analogy": true}, {"formula": "CaS", "space_group": "Fm-3m", "share_of_atoms": 0.333, "formation_energy_eV_per_atom": -2.461, "structure_is_from": "the Materials Project"}], "energy_above_that_mixture_meV_per_atom": 69}, "notes_on_the_results": {"notes": ["Through its 2 Se and 4 S, Ca shares faces with 2 Ca, edges with 2 La and 3 Cu, and corners with 8 La and 2 Cu. Through its 2 Se and 4 S, La shares edges with 2 Ca, 2 La and 4 Cu, and corners with 8 Ca and 2 La (La–Se–La 134°). Through its 2 Se and 2 S, Cu shares edges with 3 Ca and 4 La, and corners with 2 Ca and 2 Cu (Cu–Se–Cu 106°).", "The formation energy is relative to fcc Ca, double hcp La, fcc Cu, trigonal Se and orthorhombic S₈.", "No moments survive from a start with parallel spins.", "The band gap is direct, at the zone-boundary point k = (0, 1, 0). The valence bands are as high at Γ, to within 0.01 eV. Here k is in the reciprocal axes of the conventional cell."]}, "run_times": {"relaxation_and_ground_state": ["The learned potential PET-MAD, first guess at the structure, which DFT may not use (12 atoms): 15 s on 4 vCPUs (AMD EPYC).", "r²SCAN single point, 2 runs (12 atoms): 20 s (40 k-points, spin-polarised) and 22 s (180 k-points) on 4 vCPUs (AMD EPYC).", "r²SCAN relaxation (12 atoms, 40 k-points, 5 steps): 23 s on 4 vCPUs (AMD EPYC).", "r²SCAN single point with band energies, 2 runs (12 atoms, 40 k-points): 14 s (bands at 8 k-points) and 25 s (bands at 50 k-points) on 4 vCPUs (AMD EPYC).", "Together these used 7.9 vCPU-minutes."]}}